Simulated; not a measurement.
{"series": "Core levels after adsorption of ZnCl2 on the metals, nitrides and oxides that meet in selective deposition", "what_changes": "the surface", "about": "These values are gathered from the members' own records, and the series may have further members that aren't given here. A pair of members is compared in the methods that have both. The methods disagree on it if two put it in opposite orders, each by more than any stated margin, and it's otherwise too close to tell if one is within that margin. Signs are counted likewise. A percentage is null where the mean size is within the margin. Agreement between methods doesn't show that they're right.", "quantities": [{"quantity": "shift from free ZnCl2's Zn bonded to 2 Cl, in eV", "methods_and_checks": ["Plane-wave PAW DFT in VASP 6.6.1, as the difference of total energies with and without a core hole, corrected on a surface for the hole's periodic images. Each functional takes the same structure, which r²SCAN+rVV10 in our DFT code relaxed, mostly from a learned potential's proposal. Each element's binding energies are tied to one measured line, so the functionals' agreement on their size shows little, and it's their changes between members that test them. The runs have a frozen core, and on our test molecules r²SCAN's 2p shifts of Al, Si, P and S were on average 6 to 7% larger than all-electron PySCF's, by up to 0.6 eV, and some metals' were off by as large a share or more. A small shift whose initial- and final-state parts nearly cancel can be off by a larger one. A member with unlike atoms of an element gives the sort that its note names. Unless the quantity names an element, that atom can be of another element from one member to the next, as the one that binds comes first. Outside metals each face has its own zero, its vacuum level, so a change of binding energy between faces includes that of their potentials, and spectra wouldn't show it as it stands. Members can differ in their site and coverage, and their own records have the known errors."], "members": [{"member": "bare Cu(111)", "note": "2p3/2 of Zn in ZnCl2, bonded to 2 Cl, and to 3 Cu of the surface; counted from free ZnCl2's Zn bonded to 2 Cl; its sort is unchecked against measurements", "r²SCAN": -4.26, "RPBE": -4.35, "PBEsol": -4.17}, {"member": "hydroxylated α-Al₂O₃(0001), with 15.3 bridging OH per nm²", "note": "2p3/2 of Zn in ZnCl2, bonded to 2 Cl, and to 2 O of the surface; counted from free ZnCl2's Zn bonded to 2 Cl; its sort is unchecked against measurements", "r²SCAN": -4.52, "HSE06": -4.53, "PBEsol": -4.53}, {"member": "α-cristobalite SiO₂(101) with 4.9 single silanols per nm²", "note": "2p3/2 of Zn in ZnCl2, bonded to 2 Cl, and to 2 O of the surface; counted from free ZnCl2's Zn bonded to 2 Cl; its sort is unchecked against measurements", "r²SCAN": -2.43, "HSE06": -2.41, "PBEsol": -2.45}], "agreement": {"margin": 0.1, "all methods": {"on_each_member's_sign": {"agree": 3, "disagree": 0}, "on_each_pair's_order": {"agree": 3, "disagree": 0}}, "PBEsol against r²SCAN": {"on_each_member's_sign": {"agree": 3, "disagree": 0}, "on_each_pair's_order": {"agree": 3, "disagree": 0}, "mean_difference": 0.02, "mean_absolute_difference_as_percent_of_the_mean_size": 1.1, "mean_absolute_difference_in_changes_between_members_as_percent_of_their_mean_size": 5.3}, "HSE06 against r²SCAN": {"on_each_member's_sign": {"agree": 2, "disagree": 0}, "on_each_pair's_order": {"agree": 1, "disagree": 0}, "mean_difference": 0.005, "mean_absolute_difference_as_percent_of_the_mean_size": 0.4, "mean_absolute_difference_in_changes_between_members_as_percent_of_their_mean_size": 1.4}}}, {"quantity": "shift from free ZnCl2's Cl bonded to Zn, in eV", "methods_and_checks": ["Plane-wave PAW DFT in VASP 6.6.1, as the difference of total energies with and without a core hole, corrected on a surface for the hole's periodic images. Each functional takes the same structure, which r²SCAN+rVV10 in our DFT code relaxed, mostly from a learned potential's proposal. Each element's binding energies are tied to one measured line, so the functionals' agreement on their size shows little, and it's their changes between members that test them. The runs have a frozen core, and on our test molecules r²SCAN's 2p shifts of Al, Si, P and S were on average 6 to 7% larger than all-electron PySCF's, by up to 0.6 eV, and some metals' were off by as large a share or more. A small shift whose initial- and final-state parts nearly cancel can be off by a larger one. A member with unlike atoms of an element gives the sort that its note names. Unless the quantity names an element, that atom can be of another element from one member to the next, as the one that binds comes first. Outside metals each face has its own zero, its vacuum level, so a change of binding energy between faces includes that of their potentials, and spectra wouldn't show it as it stands. Members can differ in their site and coverage, and their own records have the known errors."], "members": [{"member": "bare Cu(111)", "note": "2p3/2 of Cl in ZnCl2, bonded to Zn, and to Cu of the surface; counted from free ZnCl2's Cl bonded to Zn; its sort is unchecked against measurements", "r²SCAN": -3.25, "RPBE": -3.38, "PBEsol": -3.21}, {"member": "hydroxylated α-Al₂O₃(0001), with 15.3 bridging OH per nm²", "note": "2p3/2 of Cl in ZnCl2, bonded to Zn; counted from free ZnCl2's Cl bonded to Zn; its sort is unchecked against measurements", "r²SCAN": -3.6, "HSE06": -3.61, "PBEsol": -3.61}, {"member": "α-cristobalite SiO₂(101) with 4.9 single silanols per nm²", "note": "2p3/2 of Cl in ZnCl2, bonded to Zn; counted from free ZnCl2's Cl bonded to Zn; its sort is unchecked against measurements", "r²SCAN": -1.74, "HSE06": -1.74, "PBEsol": -1.75}], "agreement": {"margin": 0.1, "all methods": {"on_each_member's_sign": {"agree": 3, "disagree": 0}, "on_each_pair's_order": {"agree": 3, "disagree": 0}}, "PBEsol against r²SCAN": {"on_each_member's_sign": {"agree": 3, "disagree": 0}, "on_each_pair's_order": {"agree": 3, "disagree": 0}, "mean_difference": 0.00667, "mean_absolute_difference_as_percent_of_the_mean_size": 0.7, "mean_absolute_difference_in_changes_between_members_as_percent_of_their_mean_size": 2.7}, "HSE06 against r²SCAN": {"on_each_member's_sign": {"agree": 2, "disagree": 0}, "on_each_pair's_order": {"agree": 1, "disagree": 0}, "mean_difference": -0.005, "mean_absolute_difference_as_percent_of_the_mean_size": 0.2, "mean_absolute_difference_in_changes_between_members_as_percent_of_their_mean_size": 0.5}}}, {"quantity": "shift from the substrate's own line, of a surface atom that the species has changed, in eV", "methods_and_checks": ["Plane-wave PAW DFT in VASP 6.6.1, as the difference of total energies with and without a core hole, corrected on a surface for the hole's periodic images. Each functional takes the same structure, which r²SCAN+rVV10 in our DFT code relaxed, mostly from a learned potential's proposal. Each element's binding energies are tied to one measured line, so the functionals' agreement on their size shows little, and it's their changes between members that test them. The runs have a frozen core, and on our test molecules r²SCAN's 2p shifts of Al, Si, P and S were on average 6 to 7% larger than all-electron PySCF's, by up to 0.6 eV, and some metals' were off by as large a share or more. A small shift whose initial- and final-state parts nearly cancel can be off by a larger one. A member with unlike atoms of an element gives the sort that its note names. Unless the quantity names an element, that atom can be of another element from one member to the next, as the one that binds comes first. Outside metals each face has its own zero, its vacuum level, so a change of binding energy between faces includes that of their potentials, and spectra wouldn't show it as it stands. Members can differ in their site and coverage, and their own records have the known errors."], "members": [{"member": "bare Cu(111)", "note": "2p3/2 of surface Cu bonded to 9 Cu, and to Cl of the species; its sort is unchecked against measurements", "r²SCAN": -0.33, "RPBE": -0.33, "PBEsol": -0.33}, {"member": "hydroxylated α-Al₂O₃(0001), with 15.3 bridging OH per nm²", "note": "1s of surface O bonded to H and 2 Al, and to Zn of the species; its sort is unchecked against measurements", "r²SCAN": 1.76, "HSE06": 1.78, "PBEsol": 1.64}, {"member": "α-cristobalite SiO₂(101) with 4.9 single silanols per nm²", "note": "1s of surface O bonded to H and Si, and to Zn of the species; its sort is unchecked against measurements", "r²SCAN": 1.25, "HSE06": 1.27, "PBEsol": 1.18}], "agreement": {"margin": 0.1, "all methods": {"on_each_member's_sign": {"agree": 3, "disagree": 0}, "on_each_pair's_order": {"agree": 3, "disagree": 0}}, "PBEsol against r²SCAN": {"on_each_member's_sign": {"agree": 3, "disagree": 0}, "on_each_pair's_order": {"agree": 3, "disagree": 0}, "mean_difference": -0.0633, "mean_absolute_difference_as_percent_of_the_mean_size": 5.7, "mean_absolute_difference_in_changes_between_members_as_percent_of_their_mean_size": 5.7}, "HSE06 against r²SCAN": {"on_each_member's_sign": {"agree": 2, "disagree": 0}, "on_each_pair's_order": {"agree": 1, "disagree": 0}, "mean_difference": 0.02, "mean_absolute_difference_as_percent_of_the_mean_size": 1.3, "mean_absolute_difference_in_changes_between_members_as_percent_of_their_mean_size": 0.0}}}, {"quantity": "Zn 2p3/2 binding energy from the clean face's vacuum level, in eV", "methods_and_checks": ["Plane-wave PAW DFT in VASP 6.6.1, as the difference of total energies with and without a core hole, corrected on a surface for the hole's periodic images. Each functional takes the same structure, which r²SCAN+rVV10 in our DFT code relaxed, mostly from a learned potential's proposal. Each element's binding energies are tied to one measured line, so the functionals' agreement on their size shows little, and it's their changes between members that test them. The runs have a frozen core, and on our test molecules r²SCAN's 2p shifts of Al, Si, P and S were on average 6 to 7% larger than all-electron PySCF's, by up to 0.6 eV, and some metals' were off by as large a share or more. A small shift whose initial- and final-state parts nearly cancel can be off by a larger one. A member with unlike atoms of an element gives the sort that its note names. Unless the quantity names an element, that atom can be of another element from one member to the next, as the one that binds comes first. Outside metals each face has its own zero, its vacuum level, so a change of binding energy between faces includes that of their potentials, and spectra wouldn't show it as it stands. Members can differ in their site and coverage, and their own records have the known errors."], "members": [{"member": "hydroxylated α-Al₂O₃(0001), with 15.3 bridging OH per nm²", "note": "2p3/2 of Zn in ZnCl2, bonded to 2 Cl, and to 2 O of the surface; its sort is unchecked against measurements", "r²SCAN": 1026.22, "HSE06": 1026.29, "PBEsol": 1026.11}, {"member": "α-cristobalite SiO₂(101) with 4.9 single silanols per nm²", "note": "2p3/2 of Zn in ZnCl2, bonded to 2 Cl, and to 2 O of the surface; its sort is unchecked against measurements", "r²SCAN": 1028.31, "HSE06": 1028.41, "PBEsol": 1028.19}], "agreement": {"margin": 0.1, "all methods": {"on_each_member's_sign": {"agree": 2, "disagree": 0}, "on_each_pair's_order": {"agree": 1, "disagree": 0}}, "HSE06 against r²SCAN": {"on_each_member's_sign": {"agree": 2, "disagree": 0}, "on_each_pair's_order": {"agree": 1, "disagree": 0}, "mean_difference": 0.085, "mean_absolute_difference_as_percent_of_the_mean_size": 0.0, "mean_absolute_difference_in_changes_between_members_as_percent_of_their_mean_size": 1.4}, "PBEsol against r²SCAN": {"on_each_member's_sign": {"agree": 2, "disagree": 0}, "on_each_pair's_order": {"agree": 1, "disagree": 0}, "mean_difference": -0.115, "mean_absolute_difference_as_percent_of_the_mean_size": 0.0, "mean_absolute_difference_in_changes_between_members_as_percent_of_their_mean_size": 0.5}}}, {"quantity": "Cl 2p3/2 binding energy from the clean face's vacuum level, in eV", "methods_and_checks": ["Plane-wave PAW DFT in VASP 6.6.1, as the difference of total energies with and without a core hole, corrected on a surface for the hole's periodic images. Each functional takes the same structure, which r²SCAN+rVV10 in our DFT code relaxed, mostly from a learned potential's proposal. Each element's binding energies are tied to one measured line, so the functionals' agreement on their size shows little, and it's their changes between members that test them. The runs have a frozen core, and on our test molecules r²SCAN's 2p shifts of Al, Si, P and S were on average 6 to 7% larger than all-electron PySCF's, by up to 0.6 eV, and some metals' were off by as large a share or more. A small shift whose initial- and final-state parts nearly cancel can be off by a larger one. A member with unlike atoms of an element gives the sort that its note names. Unless the quantity names an element, that atom can be of another element from one member to the next, as the one that binds comes first. Outside metals each face has its own zero, its vacuum level, so a change of binding energy between faces includes that of their potentials, and spectra wouldn't show it as it stands. Members can differ in their site and coverage, and their own records have the known errors."], "members": [{"member": "hydroxylated α-Al₂O₃(0001), with 15.3 bridging OH per nm²", "note": "2p3/2 of Cl in ZnCl2, bonded to Zn; its sort is unchecked against measurements", "r²SCAN": 202.47, "HSE06": 202.42, "PBEsol": 202.55}, {"member": "α-cristobalite SiO₂(101) with 4.9 single silanols per nm²", "note": "2p3/2 of Cl in ZnCl2, bonded to Zn; its sort is unchecked against measurements", "r²SCAN": 204.33, "HSE06": 204.3, "PBEsol": 204.4}], "agreement": {"margin": 0.1, "all methods": {"on_each_member's_sign": {"agree": 2, "disagree": 0}, "on_each_pair's_order": {"agree": 1, "disagree": 0}}, "HSE06 against r²SCAN": {"on_each_member's_sign": {"agree": 2, "disagree": 0}, "on_each_pair's_order": {"agree": 1, "disagree": 0}, "mean_difference": -0.04, "mean_absolute_difference_as_percent_of_the_mean_size": 0.0, "mean_absolute_difference_in_changes_between_members_as_percent_of_their_mean_size": 1.1}, "PBEsol against r²SCAN": {"on_each_member's_sign": {"agree": 2, "disagree": 0}, "on_each_pair's_order": {"agree": 1, "disagree": 0}, "mean_difference": 0.075, "mean_absolute_difference_as_percent_of_the_mean_size": 0.0, "mean_absolute_difference_in_changes_between_members_as_percent_of_their_mean_size": 0.5}}}]}